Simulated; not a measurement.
{"formula": "KHg2ScCl8", "space_group": "P-1", "property": "orbital make-up of the electronic states", "method": {"name": "r²SCAN+rVV10, with Löwdin's projections of the states", "program": "our DFT code", "known_error": "In our tests on 61 crystals, our DFT code and VASP agreed within 0.05 eV on a centre and 1 point on a share nine times in ten, but another choice of orbitals often changes a share by 10 to 60% of itself, and typically moves a centre by 0.1 eV, or by 0.3 for an early metal's d and 0.7 for a metal's p."}, "notes": ["Our DFT code projects the states on free atoms' orbitals, made orthogonal by Löwdin's method, and our own script averages over energy, so counts and shares are approximate.", "A shell's centre is the mean energy of the middle 80% of its filled states, over all its element's atoms, and its marks are the means around their 10% and 90% points. Its count includes its share of the bonds, so a formally empty shell has one too.", "Energies are from the valence-band top, and states are counted down to −17 eV. A shell may have gaps between its marks, so its centre is a mean and needn't be a level. Weight in a distant band can pull a mark far out, and the centre too.", "The shares of the highest filled and the lowest empty state are means over any states that are degenerate with them. Those within 0.3 eV can differ, since a flatter band nearby can outweigh that state.", "The d shell of Sc is wide enough to take in part of the neighbours' states, so its weight in the filled states can be too high.", "These states are calculated without spin–orbit coupling, which would split Hg 5d.", "The remaining notes are on the crystal's structure and ground state.", "The gap of a halide in r²SCAN+rVV10 is typically 25 to 35% too narrow, by our tests."], "caution": "Some of these results are doubtful; see the notes after them.", "values": {"filled_shells": {"K 3p": {"electrons_per_atom": 6.0, "centre_eV": -11.2, "lower_mark_eV": -11.3, "upper_mark_eV": -11.1}, "Hg 5d": {"electrons_per_atom": 9.9, "centre_eV": -5.41, "lower_mark_eV": -6.2, "upper_mark_eV": -3.8}, "Sc 3d": {"electrons_per_atom": 1.5, "centre_eV": null, "lower_mark_eV": null, "upper_mark_eV": -0.9}, "Cl 3p": {"electrons_per_atom": 5.5, "centre_eV": -1.55, "lower_mark_eV": -3.6, "upper_mark_eV": -0.4}}, "shares_within_0.3_eV_of_the_valence_band_top_percent": {"Cl 3p": 93, "Hg 5d": 5, "the rest": 2}, "shares_within_0.3_eV_of_the_conduction_band_bottom_percent": {"Cl 3p": 25, "Sc 3d": 19, "Hg 5d": 3, "the rest": 53}, "shares_of_the_highest_filled_state_percent": {"Cl 3p": 92, "Hg 5d": 6, "the rest": 2}, "shares_of_the_lowest_empty_state_percent": {"Cl 3p": 26, "Sc 3d": 7, "Hg 5d": 4, "the rest": 63}}, "structure": {"cell": {"a": 6.399, "b": 6.361, "c": 8.428, "alpha": 73.62, "beta": 84.49, "gamma": 89.56}, "sites": [["K", "1a", 0, 0, 0], ["Hg", "2i", 0.4791, 0.4581, 0.2482], ["Sc", "1b", 0, 0, 0.5], ["Cl", "2i", 0.1064, 0.7218, 0.7486], ["Cl", "2i", 0.1851, 0.8038, 0.3227], ["Cl", "2i", 0.3344, 0.2261, 0.5076], ["Cl", "2i", 0.4104, 0.2522, 0.9904]], "relaxed_in": "r²SCAN+rVV10", "starting_structure": "a calculated one from the Alexandria database"}, "ground_state": {"method": "r²SCAN+rVV10", "program": "our DFT code", "energy_above_hull_meV_per_atom": 54, "magnetic_order": "none"}, "notes_on_the_results": {"notes": ["Part of Sc 3d lies far down, among the s bands, which pull its lower mark down to −11.0 eV, and can pull its centre too, which comes out at −2.56 eV, so neither is given as a value.", "The highest energy at which K 3p holds most of the states is −11.12 eV, and the next band begins 4.70 eV above that.", "The rest of the states lies in shells that aren't named, such as most elements' outer s, or in no orbital, as between the atoms. At the conduction-band bottom it is so large that the named shells are a poor description. Most metals' empty p shells aren't projected on, so their neighbours' counts and shares take in part of that weight."]}, "run_times": {"this_property": ["Our DFT code, r²SCAN+rVV10 single point with density of states (12 atoms, 48 k-points, 567-point k-mesh for the density of states): 55 s on 16 vCPUs (Intel Xeon)."]}}